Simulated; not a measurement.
{"formula": "HfPdAu4", "space_group": "C2/m", "property": "electric field gradients and quadrupole couplings", "method": {"name": "r²SCAN", "program": "our DFT code", "known_error": "These runs use's own PAW data, which differ from the ground state's."}, "notes": ["The gradients are for atoms at rest. Vzz is the tensor's principal value of largest size. A coupling is the size of eQVzz/h, for the isotope's tabulated quadrupole moment Q (Stone, IAEA, INDC(NDS)-0833, 2021). A site's number counts its element's sites in the structure's order.", "Spin–orbit coupling is left out, which can move the gradients at and beside Hf and Au. In our tests it moved some heavy elements' by next to nothing, and Bi's in Bi₂Se₃ by over half."], "caution": "Some of these results are doubtful; see the notes after them.", "structure": {"cell": {"a": 5.079, "b": 8.718, "c": 5.068, "beta": 112.55}, "sites": [["Hf", "2a", 0, 0, 0], ["Pd", "2d", 0, 0.5, 0.5], ["Au", "4g", 0, 0.3347, 0], ["Au", "4h", 0, 0.1631, 0.5]], "relaxed_in": "r²SCAN", "starting_structure": "a calculated one from the Alexandria database"}, "values": {"sites": {"Hf": {"Vzz_1e21_V_per_m2": 11.6, "asymmetry": 0.02, "isotope": "177Hf", "quadrupole_coupling_size_MHz": 942, "highest_NQR_line_MHz": 202}, "Pd": {"Vzz_1e21_V_per_m2": 15.0, "asymmetry": 0.11, "isotope": "105Pd", "quadrupole_coupling_size_MHz": 240, "highest_NQR_line_MHz": 71.8}, "Au1": {"Vzz_1e21_V_per_m2": 5.89, "asymmetry": 0.48, "Vzz_axis": "along b (along its bonds to Au and Hf)", "isotope": "197Au", "quadrupole_coupling_size_MHz": 77.9, "highest_NQR_line_MHz": 40.4}, "Au2": {"Vzz_1e21_V_per_m2": 7.12, "asymmetry": 0.5, "Vzz_axis": "at 66° to its shortest bond (to Au)", "isotope": "197Au", "quadrupole_coupling_size_MHz": 94.2, "highest_NQR_line_MHz": 49.1}}}, "ground_state": {"method": "r²SCAN", "program": "our DFT code", "energy_above_hull_meV_per_atom": 46, "magnetic_order": "none"}, "notes_on_the_results": {"notes": ["By Löwdin's projections in our DFT code, Au1's d orbitals hold 9.62 electrons, and dxy + dx²−y² − (dxz + dyz)/2 − dz² is +0.03, with z along the axis of Vzz; Au2's d orbitals hold 9.67 electrons, and dxy + dx²−y² − (dxz + dyz)/2 − dz² is +0.05, with z along the axis of Vzz. These counts move charge from anions to cations, so they compare only between sites with like neighbours, and to about 0.03 electron. A positive imbalance makes Vzz more positive, but uneven p orbitals, which aren't counted, often outweigh it.", "The gradient at Pd is what is left of large parts that cancel. In our repeats of gradients over 0.3 × 10²¹ V/m² that passed our other checks, our DFT code's and VASP's sizes differed by over a quarter at 3 of 36 sites of Pd.", "The gradient at Au1 and Au2 is less sure than the known error says. Those of linear gold(I) were 11 to 38% too small, and those of square-planar gold(III) up to 1.9 mm/s off, most of all where the measured one is near zero.", "At Hf and Pd, a coarser mesh of k-points may change the gradient by up to a quarter, or by 0.04 × 10²¹ V/m² where it is small."]}, "run_times": {"this_property": ["Our DFT code, r²SCAN single point with electric field gradients (6 atoms, 16×16×16 k-mesh): 89 s on 16 vCPUs (Intel Xeon).", "Our DFT code, r²SCAN single point with electric field gradients on a coarser k-mesh as a check (6 atoms, 2,028 k-points): 78 s on 4 vCPUs (Intel Xeon).", "Our DFT code, r²SCAN single point (6 atoms, 864 k-points): 50 s on 4 vCPUs (AMD EPYC).", "Together these used 32 vCPU-minutes."]}}